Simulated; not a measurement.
{"formula": "Y2SnBi", "space_group": "Cmcm", "property": "Mössbauer parameters", "of": {"nucleus": "119Sn"}, "method": {"name": "r²SCAN+rVV10", "program": "dft", "known_error": "In our tests its isomer shifts missed 27 measured ones by 0.12 mm/s on average, and its splittings were typically a quarter off, and too large for tin(II)."}, "notes": ["The parameters are for atoms at rest. Velocities are for the γ ray of 23.87 keV. The splitting has the sign of eQVzz, for the excited level's tabulated quadrupole moment Q of −132 mb (Stone, IAEA, INDC(NDS)-0833, 2021).", "The isomer shift is against CaSnO₃ or SnO₂, from the density at the nucleus by a straight line that is fitted to the measured shifts of 27 sites. How well it ranks similar crystals hasn't been tested.", "Spin–orbit coupling is left out, which can move the gradients at and beside Sn and Bi. In our tests it moved some heavy elements' by next to nothing, and Bi's in Bi₂Se₃ by over half."], "structure": {"cell": {"a": 4.489, "b": 23.953, "c": 4.349}, "sites": [["Y", "4c", 0, 0.0613, 0.25], ["Y", "4c", 0, 0.319, 0.25], ["Sn", "4c", 0, 0.4537, 0.25], ["Bi", "4c", 0, 0.1885, 0.25]], "relaxed_in": "r²SCAN+rVV10", "starting_structure": "a calculated one from the Alexandria database"}, "values": {"sites": {"Sn": {"isomer_shift_mm_per_s": 1.9, "quadrupole_splitting_mm_per_s": 1.31, "Vzz_1e21_V_per_m2": -15.1, "asymmetry": 0.54, "Vzz_axis": "along a"}}}, "ground_state": {"method": "r²SCAN+rVV10", "program": "dft", "energy_above_hull_meV_per_atom": 23, "magnetic_order": "none"}, "notes_on_the_results": {"notes": ["By Löwdin's projections, Sn's valence shell holds 1.38 s and 3.07 p electrons, of which the p orbital along the axis of Vzz holds 1.16 electrons, and the two across it 0.96 each on average. These counts move charge from anions to cations, so they compare only between sites with like neighbours, and to about 0.03 electron. In our tests such counts followed large changes of a gradient, but not always those of about 10%. In a few test crystals an s electron was worth about +3.6 mm/s of shift, and a p electron −0.4."]}, "run_times": {"this_property": ["r²SCAN+rVV10 single point with electric field gradients, 2 runs (8 atoms): 13 s (800 k-points) and 21 s (1,728 k-points) on 16 vCPUs (AMD EPYC).", "r²SCAN+rVV10 single point (8 atoms, 480 k-points): 18 s on 16 vCPUs (AMD EPYC).", "Together these used 14 vCPU-minutes."]}}